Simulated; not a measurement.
{"formula": "C6H4Br2S", "space_group": "P2_1/c", "property": "orbital make-up of the electronic states", "method": {"name": "r²SCAN+rVV10, with Löwdin's projections of the states", "program": "our DFT code", "known_error": "In our tests on 61 crystals, our DFT code and VASP agreed within 0.05 eV on a centre and 1 point on a share nine times in ten, but another choice of orbitals often changes a share by 10 to 60% of itself, and typically moves a centre by 0.1 eV, or by 0.3 for an early metal's d and 0.7 for a metal's p."}, "notes": ["Our DFT code projects the states on free atoms' orbitals, made orthogonal by Löwdin's method, and our own script averages over energy, so counts and shares are approximate.", "A shell's centre is the mean energy of the middle 80% of its filled states, over all its element's atoms, and its marks are the means around their 10% and 90% points. Its count includes its share of the bonds, so a formally empty shell has one too.", "Energies are from the valence-band top, and states are counted down to −12 eV, or −17 for C 2p, S 3p and Br 4p. A shell may have gaps between its marks, so its centre is a mean and needn't be a level. Weight in a distant band can pull a mark far out, and the centre too.", "The shares of the highest filled and the lowest empty state are means over any states that are degenerate with them. Those within 0.3 eV can differ, since a flatter band nearby can outweigh that state.", "The rest of the states lies in shells that aren't named, such as most elements' outer s, or in no orbital, as between the atoms.", "These states are calculated without spin–orbit coupling, which would split Br 4p.", "The remaining notes are on the crystal's structure and ground state.", "In a crystal of molecules, the gap in r²SCAN+rVV10 was typically 35 to 45% narrower than by G₀W₀ in our tests."], "structure": {"cell": {"a": 9.603, "b": 7.061, "c": 11.358, "beta": 109.79}, "sites": [["C", "4e", 0.0489, 0.1927, 0.4292], ["C", "4e", 0.0977, 0.7461, 0.0776], ["C", "4e", 0.1755, 0.2466, 0.0229], ["C", "4e", 0.2296, 0.7061, 0.1635], ["C", "4e", 0.2813, 0.0741, 0.4056], ["C", "4e", 0.3075, 0.1871, 0.5089], ["H", "4e", 0.101, 0.6642, 0.5006], ["H", "4e", 0.171, 0.1584, 0.0995], ["H", "4e", 0.361, 0.0051, 0.3719], ["H", "4e", 0.417, 0.2212, 0.5725], ["S", "4e", 0.0965, 0.0488, 0.3248], ["Br", "4e", 0.2573, 0.5508, 0.3042], ["Br", "4e", 0.4063, 0.6907, 0.6526]], "relaxed_in": "r²SCAN+rVV10", "starting_structure": "a measured one from the Crystallography Open Database"}, "values": {"filled_shells": {"C 2p": {"electrons_per_atom": 3.1, "centre_eV": null, "lower_mark_eV": null, "upper_mark_eV": -1.1}, "H 1s": {"electrons_per_atom": 0.7, "centre_eV": -6.49, "lower_mark_eV": -9.5, "upper_mark_eV": -4.1}, "S 3p": {"electrons_per_atom": 3.9, "centre_eV": -3.8, "lower_mark_eV": null, "upper_mark_eV": -1.3}, "Br 4p": {"electrons_per_atom": 5.0, "centre_eV": -3.21, "lower_mark_eV": -6.7, "upper_mark_eV": -1.7}}, "shares_within_0.3_eV_of_the_valence_band_top_percent": {"C 2p": 77, "Br 4p": 21, "S 3p": 1, "the rest": 1}, "shares_within_0.3_eV_of_the_conduction_band_bottom_percent": {"C 2p": 76, "S 3p": 11, "Br 4p": 7, "the rest": 7}, "shares_of_the_highest_filled_state_percent": {"C 2p": 73, "Br 4p": 25, "the rest": 1}, "shares_of_the_lowest_empty_state_percent": {"C 2p": 76, "S 3p": 12, "Br 4p": 5, "the rest": 6}}, "ground_state": {"method": "r²SCAN+rVV10", "program": "our DFT code", "energy_above_hull_meV_per_atom": 248, "magnetic_order": "none"}, "notes_on_the_results": {"notes": ["Part of C 2p lies far down, among the s bands, which pull its lower mark down to −12.1 eV, and can pull its centre too, which comes out at −5.64 eV, so neither is given as a value.", "Part of S 3p lies far down, among the s bands, which pull its lower mark down to −8.6 eV, so that isn't given as a value."]}, "run_times": {"this_property": ["Our DFT code, r²SCAN+rVV10 single point with density of states (52 atoms, 36 k-points, 288-point k-mesh for the density of states): 97 s on 16 vCPUs (AMD EPYC)."]}}